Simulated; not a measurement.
{"formula": "MgHfN2", "space_group": "R-3m", "property": "phonon spectrum", "method": {"name": "harmonic phonons by finite displacements in r²SCAN", "program": "The DFT code for the forces and phonopy 4.13 for the interpolation, with our own scripts for the force constants and sums", "known_error": "In our tests of r²SCAN on insulators without moments, the highest optical frequency at Γ, without any longitudinal shift, was typically 1.3% from the measured one (91 crystals) and the entropy at 298 K 1.2% (62), with nine in ten within about 6 and 4%, but one soft polar mode was 30% too low."}, "notes": ["The force constants are from frozen waves at 8 distinct wavevectors, on a superlattice that is at least 12 Å across.", "The LO–TO splitting is from Born charges and ε∞ found by perturbation theory with r²SCAN.", "The optical frequencies at Γ are without the shift of the longitudinal modes.", "The sums over the modes are given whether or not the crystal survives to each temperature, and leave out anharmonicity and thermal expansion.", "An instability between the calculated wavevectors could be missed, as could a weak one to a uniform strain.", "The Debye temperature is that of a Debye spectrum with the same mean frequency, and can lie far from the usual one, which rests on the sound waves.", "The dispersion's lines are in the reciprocal axes of the conventional cell, and run from Γ up to the wave that doubles the primitive cell. A point with * is interpolated, which is least sure for the lowest branches, and can make a real mode imaginary. At ζ = 0 the longitudinal modes have their shift for that direction.", "Wavevectors q are in the reciprocal axes of the conventional cell.", "The values leave out spin–orbit coupling.", "The remaining notes are on the crystal's structure and ground state.", "The gap in r²SCAN is typically 20 to 30% too narrow, by our tests."], "structure": {"cell": {"a": 3.182, "c": 15.351}, "sites": [["Mg", "3a", 0, 0, 0], ["Hf", "3b", 0, 0, 0.5], ["N", "6c", 0, 0, 0.2456]], "relaxed_in": "r²SCAN", "starting_structure": "a calculated one from the Alexandria database"}, "values": {"has_imaginary_modes": false, "highest_frequency_cm-1": 687, "optical_frequencies_at_gamma_cm-1": [156, 156, 300, 300, 341, 420, 488, 488, 661], "highest_longitudinal_frequency_at_gamma_cm-1": 675, "frequencies_at_zone_boundary_cm-1": {"q = (0, 0, 3/2)": [63, 63, 149, 194, 194, 291, 291, 388, 485, 485, 645, 687], "q = (0, 1/2, 1)": [94, 115, 216, 241, 316, 362, 422, 454, 456, 471, 586, 673], "q = (1/2, 0, 1/2)": [118, 120, 238, 251, 308, 333, 402, 471, 491, 547, 555, 661]}, "dispersion_cm-1": {"(ζ, 0, 0)": {"ζ = 0": [0, 0, 0, 156, 182, 300, 341, 420, 488, 488, 661, 675], "ζ = 3/8*": [111, 114, 226, 232, 307, 335, 385, 444, 493, 544, 570, 669], "ζ = 3/4": [100, 123, 173, 214, 267, 341, 368, 404, 483, 486, 633, 658], "ζ = 9/8*": [67, 108, 126, 195, 219, 318, 347, 395, 466, 481, 653, 669], "ζ = 3/2": [94, 115, 216, 241, 316, 362, 422, 454, 456, 471, 586, 673]}, "(ζ, ζ, 0)": {"ζ = 0": [0, 0, 0, 156, 182, 300, 341, 420, 488, 488, 661, 675], "ζ = 1/6*": [90, 128, 191, 229, 272, 343, 400, 411, 491, 527, 604, 664], "ζ = 1/4": [104, 167, 217, 264, 311, 317, 456, 475, 523, 527, 544, 656], "ζ = 1/3*": [100, 197, 201, 302, 303, 316, 460, 486, 512, 537, 550, 654], "ζ = 1/2": [94, 115, 216, 241, 316, 362, 422, 454, 456, 471, 586, 673]}, "(0, 0, ζ)": {"ζ = 0": [0, 0, 0, 156, 156, 300, 300, 415, 488, 488, 661, 670], "ζ = 3/8*": [28, 28, 56, 161, 161, 299, 299, 410, 488, 488, 659, 673], "ζ = 3/4*": [48, 48, 104, 173, 173, 296, 296, 401, 487, 487, 653, 679], "ζ = 9/8*": [59, 59, 138, 187, 187, 293, 293, 392, 486, 486, 647, 685], "ζ = 3/2": [63, 63, 149, 194, 194, 291, 291, 388, 485, 485, 645, 687]}}, "density_of_states": {"bin_width_cm-1": 40, "percent_of_modes": [0, 1, 10, 5, 4, 9, 5, 8, 9, 3, 6, 9, 11, 4, 4, 3, 9, 0]}, "mean_frequency_cm-1": 364, "mean_frequency_by_element_cm-1": {"Mg": 289, "Hf": 156, "N": 506}, "debye_temperature_of_the_mean_frequency_K": 699, "widest_gap_cm-1": 0, "zero_point_energy_meV_per_atom": 67.8, "vibrational_free_energy_meV_per_atom": {"50 K": 68, "100 K": 66, "200 K": 58, "298 K": 43, "600 K": -39, "1000 K": -203}, "vibrational_entropy_J_per_K_mol_atoms": {"50 K": 1.0, "100 K": 4.0, "200 K": 11.4, "298 K": 18.1, "600 K": 33.1, "1000 K": 45.2}, "isochoric_heat_capacity_J_per_K_mol_atoms": {"50 K": 2.4, "100 K": 6.9, "200 K": 14.7, "298 K": 18.9, "600 K": 23.1, "1000 K": 24.3}, "isochoric_specific_heat_at_298_K_J_per_g_K": 0.328, "mean_on_site_force_constant_N_per_m": {"Mg": 128, "Hf": 324, "N": 221}, "rms_displacement_along_one_axis_at_298_K_Å": {"Mg": 0.072, "Hf": 0.054, "N": 0.06}, "rms_displacement_along_one_axis_at_0_K_Å": {"Mg": 0.051, "Hf": 0.027, "N": 0.05}, "rms_displacement_by_axis_at_298_K_Å": {"Mg": {"c": 0.066, "perpendicular to c": 0.075}, "Hf": {"c": 0.06, "perpendicular to c": 0.05}, "N": {"c": 0.061, "perpendicular to c": 0.06}}}, "ground_state": {"method": "r²SCAN", "program": "dft", "energy_above_hull_meV_per_atom": 13, "magnetic_order": "none"}, "notes_on_the_results": {"notes": ["The zone's boundary is listed only where a wave doubles the cell. The softest mode there has 97% of its kinetic energy on Hf, and moves the atoms mostly perpendicular to c. Hf moves furthest.", "The spectrum has no gap wider than 6 cm⁻¹.", "The remaining notes are on the crystal's structure and ground state.", "The crystal lies 13 meV per atom above another structure of this formula, one built by analogy with a form of MgZrN₂, in space group I4_1/amd."]}, "run_times": {"this_property": ["r²SCAN single point, 19 runs: from 9 s (4 atoms, 512 k-points) to 35 s (8 atoms, 256 k-points) on 4 vCPUs (AMD EPYC), summing to 7.0 min.", "r²SCAN single point, 15 runs (16 atoms, 128 k-points): 12 to 21 s each on 16 vCPUs (AMD EPYC), summing to 3.8 min.", "r²SCAN DFPT permittivity and Born charges with their ground state (4 atoms, 432 k-points, further k-points of its own for the field's response): 39 s on 4 vCPUs (AMD EPYC).", "phonopy, phonon spectrum and thermal properties from given force constants (4 atoms): 2 s on 4 vCPUs (Intel Xeon).", "phonopy, phonon density of states from given force constants (4 atoms): 1 s on 4 vCPUs (Intel Xeon).", "phonopy, phonon dispersion from given force constants (4 atoms): 1 s on 4 vCPUs (Intel Xeon).", "Together these used 92 vCPU-minutes."]}}